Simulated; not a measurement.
{"formula": "NaCl", "space_group": "Fm-3m", "property": "sound speeds, the Debye temperature, and rough estimates of the thermal conductivity", "method": {"name": "Christoffel's equation for sound, starting from the crystal as relaxed in revPBE+D3", "program": "dft", "run_in": "revPBE+D3", "by_quantity": ["Debye temperature, longitudinal speed of sound, transverse speed of sound: revPBE+D3, from the elastic constants"], "in_general": "The elastic constants, from strained cells in the ground state's own method, give the speeds and the Debye temperature. Cahill's model gives the conductivity of a glass, and Slack's formula a rough one for the crystal, with no scattering calculated and the anharmonicity guessed from Poisson's ratio. In our test on 51 measured crystals, with r²SCAN's elastic constants, Slack's was typically off by a factor of 2.6, either way. The ground state's own program gives the stresses. Our own scripts fit the elastic constants to them, and apply the published formulas."}, "values": {"longitudinal_sound_speed_of_a_polycrystal_in_km/s": 4.67, "shear_sound_speed_of_a_polycrystal_in_km/s": 2.73, "Debye_mean_of_the_sound_speeds_in_km/s": 2.97, "highest_sound_speed_in_any_direction_in_km/s": 5.29, "lowest_sound_speed_in_any_direction_in_km/s": 2.31, "acoustic_impedance_of_a_polycrystal_in_MRayl": 10.4, "Debye_temperature_from_the_elastic_constants_in_K": 317, "least_lattice_thermal_conductivity_at_300_K_by_Cahill's_model_in_W/(m_K)": 0.67, "lattice_thermal_conductivity_at_300_K_by_Slack's_formula_in_W/(m_K)": 8.3}, "structure": {"cell": {"a": 5.585}, "sites": [["Na", "4a", 0, 0, 0], ["Cl", "4b", 0.5, 0.5, 0.5]], "relaxed_in": "revPBE+D3", "starting_structure": "a measured one from the Crystallography Open Database"}, "notes_on_the_results": {"notes": ["Sound, from the elastic constants by the DFT code's revPBE+D3: in a polycrystal 4.67 km/s lengthwise and 2.73 in shear, from a bulk modulus of 26.5 GPa, a shear modulus of 16.6 GPa and a density of 2.23 g/cm³. Its acoustic impedance is 10.4 MRayl.", "The three waves' speeds in km/s are 5.29, 2.31 and 2.31 along a. Over all directions they range from 2.31 to 5.29.", "Debye temperature: 317 K, from a mean speed of 2.97 km/s, which is over the single crystal's directions and weights the slowest waves most.", "Cahill's model gives 0.67 W/(m K) at 300 K for the conductivity that its lattice would have as a glass, which is roughly the least that it could have.", "Slack's formula gives 8.3 W/(m K) at 300 K, for 2 atoms in the primitive cell and a Grüneisen parameter of 1.46, which is only guessed from Poisson's ratio, 0.24. No scattering of phonons was calculated."]}, "run_times": {"this_calculation": ["revPBE+D3 relaxation in a fixed cell for the elastic constants, 2 runs (2 atoms, 432 k-points, 1 step): 1 s each on 4 vCPUs (Intel Xeon)."]}}